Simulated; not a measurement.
{"subject": "a clean grain boundary", "material": "Ag (fcc)", "boundary": "Σ17 (223)[1-10] symmetric tilt boundary", "method": "Plane-wave PAW DFT in our DFT code, at 0 K, without vibrations or spin–orbit coupling. The cell is a periodic bicrystal of 56 atoms, with two equivalent boundaries about 14 Å apart. r²SCAN relaxed its atoms (to 0.01 eV/Å, from a shaken start in place of the program's test for saddles) and its third vector, with the other two held at r²SCAN's bulk lattice. The boundary's energy is the bicrystal's excess over the perfect crystal, on the same k-points in the plane. The work of separation is the energy to part one boundary into two faces in the same repeat, so it has no plastic work and no larger reconstruction. The faces are as the cut leaves them, and may keep part of the boundary. r²SCAN relaxed the faces on a coarser mesh, and their energy is on the bicrystal's. The values in PBEsol and RPBE are single points on r²SCAN's structures, scaled evenly to each method's own bulk volume. The bicrystal's mesh has 216 k-points, a Gaussian smearing of 0.15 eV is extrapolated to none, and the smooth cutoff's middle is 450 eV in r²SCAN, 450 eV in PBEsol and 450 eV in RPBE. The search for lower electronic states was on for these energies.", "search": "Potentials only proposed the structures. 6,836 trials, many with annealing, varied the grains' slide and the boundary's number of atoms, in repeats of up to 2 coincidence cells. Most ran on the learned potential NEP89, and the learned potential PET-MAD ranked the best. The first two searches, which were independent, did not end on the same energy. r²SCAN relaxed 6 candidates, and this is the lowest that ended soundly, or the simplest within 0.003 J/m² plus 0.7% of it. The cut is the weakest that the potential found among 38 flat and wavy ones.", "lab_check": "This sort missed its lab check, of clean boundaries in metals. The median of three of our higher-energy boundaries stood for a polycrystal. The energies were measured hot, and ours are at 0 K. Works of separation are unchecked.", "our_tests": "These are of samples from all our crystals. Of 62 boundaries searched again, about three times as long and from other seeds, 4 fell by 3 to 5% in energy and no other by over 1%. In 30, grains 1.7 times as thick changed the energy by 1.3% on average (at most 6.5%), and the excess volume by 0.03 Å (10% of its mean). Relaxing 13 again, with no symmetry and the program's own tolerances and test for saddles, left 12 within 0.5%, while one grain of the other transformed. On six, VASP's r²SCAN was within 3% of our DFT code's in the work of separation, and in the energy within 4%, or 0.003 J/m² for a twin of 0.02.", "doubts": ["Some of these results are doubtful; see the notes after them."], "geometry": {"relation": "The upper grain is the lower one turned by 180° about the boundary's normal.", "disorientation_deg": 61.9, "lower_grain's_directions": {"x": "[1-10]", "y": "[33-4]"}, "r²SCAN_lattice_constants_A": [4.105, 4.105, 4.105], "in_series": ["symmetric tilt about [1-10], at 86.6° (the tilt angle, which is 0° on (001))"]}, "boundary_energy_J_m2": {"r²SCAN": 0.395, "PBEsol": 0.478, "RPBE": 0.312}, "work_of_separation_J_m2": {"r²SCAN": 1.6, "PBEsol": 1.74, "RPBE": 0.91}, "agreement": "The methods agree on the sign of the boundary's energy, and span 42% of r²SCAN's value. The methods agree on the sign of the work of separation, and span 52% of r²SCAN's value.", "r²SCAN_plain_faces": {"about": "r²SCAN relaxed the perfect crystal's slab, 14 Å thick or more and in its smallest repeat, at the flat cut on this plane that the potential found weakest. Where the grains' planes differ, it's the mean of their two slabs. The work to those faces is the work of that cleaving less the boundary's energy.", "work_of_cleaving_the_perfect_crystal_J_m2": 2.01, "work_of_separation_to_those_faces_J_m2": 1.61}, "r²SCAN_form": {"about": "A bond joins atoms within 3.5 Å. An atom is disturbed if its nearest shells, of twelve or more atoms, lie, as a root mean square, over a tenth of the shortest bond from their places in either grain. A hole's radius is the distance from its middle to the nearest nucleus. Counts are for one boundary.", "excess_volume_A3_per_A2": 0.24, "repeat_in_coincidence_cells": 1, "repeat's_area_A2": 34.7, "the_boundary's_plane_is": "no mirror or glide plane", "disturbed_atoms_per_nm2": 28.8, "net_bonds_missing_per_nm2": 11.5, "bonds_cut_in_separation_per_nm2": 34.5, "shortest_distances_A": {"bicrystal": {"Ag–Ag": 2.78}, "bulk": {"Ag–Ag": 2.9}}, "roomiest_hole's_radius_A": {"bicrystal": 2.24, "bulk": 2.05}}, "r²SCAN_sites": {"about": "The 12 most disturbed of the boundary's unlike sites, and then the bulk's.", "columns": ["element", "height_over_the_boundary_A", "in_each_repeat", "bonds", "shortest_bond_A", "mean_bond_A", "voronoi_volume_A3", "bader_charge_e"], "rows": [["Ag", -0.59, 1, 10, 2.78, 2.84, 17.6, -0.01], ["Ag", 0.69, 1, 10, 2.78, 2.83, 17.6, -0.01], ["Ag", -1.39, 1, 11, 2.8, 2.86, 17.3, -0.02], ["Ag", -1.77, 1, 12, 2.8, 2.91, 17.4, 0.0], ["Ag", 1.9, 1, 12, 2.79, 2.91, 17.4, 0.0], ["Ag", 1.46, 1, 11, 2.81, 2.87, 17.5, -0.02], ["Ag", -0.4, 1, 12, 2.85, 3.0, 19.0, 0.02], ["Ag", -2.21, 1, 11, 2.82, 2.92, 18.7, 0.01], ["Ag", 2.36, 1, 11, 2.8, 2.91, 18.5, 0.01], ["Ag", 0.56, 1, 12, 2.86, 2.99, 18.9, 0.01], ["Ag", -2.95, 1, 12, 2.78, 2.91, 17.0, -0.02], ["Ag", 3.05, 1, 12, 2.78, 2.9, 17.0, -0.02], ["Ag", "bulk", null, 12, 2.9, 2.9, 17.3, 0.0]]}, "r²SCAN_structure": {"about": "The relaxed bicrystal, in Cartesian Å. One boundary lies at z = 14.18, and the other at about 0.", "cell": [[2.903, 0.0, 0.0], [0.0, 11.968, 0.0], [0.0, 0.0, 28.354]], "atoms": ["Ag 1.45 9.66 0.56", "Ag 0.00 0.19 0.69", "Ag 0.00 7.37 1.46", "Ag 1.45 4.86 1.90", "Ag 0.00 2.45 2.36", "Ag 1.45 11.96 3.05", "Ag 0.00 9.52 3.29", "Ag 1.45 7.05 3.90", "Ag 0.00 4.57 4.39", "Ag 1.45 2.13 4.91", "Ag 0.00 11.60 5.46", "Ag 1.45 9.15 5.87", "Ag 0.00 6.69 6.37", "Ag 1.45 4.22 6.89", "Ag 0.00 1.76 7.41", "Ag 1.45 11.25 7.91", "Ag 0.00 8.79 8.41", "Ag 1.45 6.35 8.82", "Ag 0.00 3.84 9.39", "Ag 1.45 1.41 9.92", "Ag 0.00 10.90 10.36", "Ag 1.45 8.43 11.00", "Ag 0.00 5.98 11.23", "Ag 1.45 3.55 11.97", "Ag 0.00 1.13 12.40", "Ag 1.45 10.59 12.79", "Ag 1.45 5.86 13.59", "Ag 0.00 8.35 13.77", "Ag 1.45 2.30 14.74", "Ag 0.00 11.77 14.87", "Ag 0.00 4.60 15.63", "Ag 1.45 7.11 16.08", "Ag 0.00 9.52 16.54", "Ag 1.45 0.01 17.23", "Ag 0.00 2.45 17.46", "Ag 1.45 4.92 18.08", "Ag 0.00 7.40 18.57", "Ag 1.45 9.84 19.09", "Ag 0.00 0.37 19.63", "Ag 1.45 2.81 20.04", "Ag 0.00 5.27 20.54", "Ag 1.45 7.75 21.07", "Ag 0.00 10.21 21.59", "Ag 1.45 0.71 22.09", "Ag 0.00 3.18 22.59", "Ag 1.45 5.62 23.00", "Ag 0.00 8.12 23.57", "Ag 1.45 10.56 24.09", "Ag 0.00 1.07 24.54", "Ag 1.45 3.54 25.17", "Ag 0.00 5.98 25.40", "Ag 1.45 8.42 26.15", "Ag 0.00 10.83 26.58", "Ag 1.45 1.38 26.96", "Ag 1.45 6.11 27.76", "Ag 0.00 3.62 27.95"]}, "notes_on_the_results": {"doubts": ["A lower candidate was set aside, since its grains had distorted to their middles or its relaxation hadn't ended."]}, "run_times": ["search for the boundary's low forms, on the learned potential NEP89 (in LAMMPS) and the learned potential PET-MAD, 4 runs: 785 to 1,102 s each on 16 vCPUs (Intel Xeon).", "r²SCAN relaxation of the bulk, in our DFT code (1 atoms): 17 s on 16 vCPUs (AMD EPYC).", "r²SCAN relaxation of one form of the boundary, with single points of it and of the perfect crystal, in our DFT code, 6 runs (50 to 56 atoms): 224 to 443 s each on 16 vCPUs (AMD EPYC, Intel Xeon, Intel Xeon 6975P-C).", "r²SCAN single points of the bicrystal and the perfect crystal, in our DFT code, in which at least one calculation stopped for want of memory: 504 s on 16 vCPUs (AMD EPYC).", "r²SCAN single points of the bicrystal and the perfect crystal, in our DFT code (56 atoms): 1,745 s on 32 vCPUs (Intel Xeon).", "search for the weakest cut, on the learned potential PET-MAD (56 atoms): 55 s on 16 vCPUs (AMD EPYC).", "r²SCAN relaxation and single point of the cleaved cell, in our DFT code (56 atoms): 548 s on 16 vCPUs (AMD EPYC).", "PBEsol relaxation of the bulk, in our DFT code (1 atoms): 20 s on 16 vCPUs (AMD EPYC).", "PBEsol single points of the bicrystal and the perfect crystal, in our DFT code (56 atoms): 45 s on one H100.", "PBEsol single point of the cleaved cell, in our DFT code (56 atoms): 26 s on one H100.", "RPBE relaxation of the bulk, in our DFT code (1 atoms): 13 s on 16 vCPUs (AMD EPYC).", "RPBE single points of the bicrystal and the perfect crystal, in our DFT code (56 atoms): 48 s on one H100.", "RPBE single point of the cleaved cell, in our DFT code (56 atoms): 21 s on one H100.", "search for the perfect crystal's weakest flat cut, on the learned potential PET-MAD (29 atoms): 19 s on 8 vCPUs (AMD EPYC).", "r²SCAN relaxation and single point of the cleaved cell, in our DFT code (29 atoms): 20 s on one H100."]}